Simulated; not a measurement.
{"formula": "C9H16B9CoP2", "space_group": "P-1", "property": "band gap", "method": {"name": "HSE06, without phonons or spin–orbit coupling, but for the values that name the coupling", "program": "dft", "known_error": ""}, "notes": ["If this gap lies between the filled and the empty d levels of Co, HSE06 may overstate it, since in pyrite it sets such levels over 1 eV farther apart than GW does (Zhang and Jiang, 2021, Front. Chem. 9, 747972).", "HSE06's band edges were sought on its k-mesh, at points where the ground state's bands lie at or near their edges, and where its own levels pointed to a narrower gap. So a place that symmetry doesn't fix is usually taken from those bands, and is only rough.", "Coordinates of k are in the reciprocal axes of the conventional cell."], "values": {"band_gap_eV": 2.85, "gap_type": "indirect", "valence_top_at": "zone-boundary point k = (0.5, 0.5, 0)", "conduction_bottom_at": "zone-boundary point k = (0.5, 0, 0.5)", "least_direct_gap_eV": 2.89, "least_direct_gap_at": "near k = (0.5, 0.08, −0.24)", "band_gap_with_spin_orbit_eV": 2.85}, "structure": {"cell": {"a": 7.082, "b": 9.096, "c": 11.712, "alpha": 75.49, "beta": 85.13, "gamma": 78.92}, "sites": [["Co", "2i", 0.1921, 0.4521, 0.2559], ["B", "2i", 0.0044, 0.1851, 0.8411], ["B", "2i", 0.0165, 0.6514, 0.2825], ["B", "2i", 0.0229, 0.6277, 0.1349], ["B", "2i", 0.1333, 0.8106, 0.28], ["B", "2i", 0.1558, 0.7731, 0.0418], ["B", "2i", 0.2186, 0.8814, 0.1336], ["B", "2i", 0.2518, 0.6198, 0.3382], ["B", "2i", 0.3803, 0.765, 0.2407], ["B", "2i", 0.3998, 0.7397, 0.0913], ["C", "2i", 0.0087, 0.6854, 0.7046], ["C", "2i", 0.0794, 0.316, 0.4], ["C", "2i", 0.1358, 0.256, 0.2182], ["C", "2i", 0.279, 0.2483, 0.3912], ["C", "2i", 0.3138, 0.2091, 0.2781], ["C", "2i", 0.3558, 0.8868, 0.6767], ["C", "2i", 0.3891, 0.844, 0.5668], ["C", "2i", 0.4325, 0.2229, 0.4677], ["C", "2i", 0.4992, 0.8597, 0.7546], ["P", "2i", 0.2885, 0.553, 0.068], ["P", "2i", 0.4677, 0.5464, 0.2287], ["H", "2i", 0.0084, 0.3585, 0.4736], ["H", "2i", 0.0818, 0.8946, 0.3448], ["H", "2i", 0.1024, 0.4113, 0.9064], ["H", "2i", 0.1225, 0.3675, 0.654], ["H", "2i", 0.1144, 0.2464, 0.1303], ["H", "2i", 0.1275, 0.827, 0.9399], ["H", "2i", 0.1542, 0.1, 0.8619], ["H", "2i", 0.1576, 0.6402, 0.7249], ["H", "2i", 0.2319, 1.0126, 0.0927], ["H", "2i", 0.213, 0.9434, 0.6987], ["H", "2i", 0.2912, 0.5746, 0.4398], ["H", "2i", 0.2704, 0.8673, 0.5083], ["H", "2i", 0.407, 0.2533, 0.552], ["H", "2i", 0.4726, 0.8935, 0.8377], ["H", "2i", 0.4655, 0.2322, 0.9726], ["H", "2i", 0.5063, 0.8128, 0.2726]], "relaxed_in": "r²SCAN+rVV10", "starting_structure": "a measured one from the Crystallography Open Database"}, "ground_state": {"method": "r²SCAN+rVV10", "program": "dft", "energy_above_hull_meV_per_atom": 188, "band_gap_eV": 1.91, "magnetic_order": "none"}, "notes_on_the_results": {"notes": ["Spin–orbit coupling doesn't change the gap in r²SCAN on this structure, and so is taken not to change HSE06's."]}, "run_times": {"this_property": ["HSE06 single point with band energies (74 atoms, 12 k-points, bands at 7 k-points): 58 s on 32 vCPUs (Intel Xeon).", "r²SCAN single point, 2 runs (74 atoms): 11 s (18 k-points) and 40 s (60 k-points) on 16 vCPUs.", "r²SCAN single point with band energies, 3 runs (74 atoms, 18 k-points): from 12 s (bands at 15 k-points) to 86 s (bands at 96 k-points) on 16 vCPUs, summing to 2.0 min.", "r²SCAN+SOC single point with band energies (74 atoms, 18 k-points, with a search for the band edges over many further k-points): 50 s on 16 vCPUs (Intel Xeon).", "Together these used 89 vCPU-minutes.", "Of these, the runs added for a study of the band edges with spin–orbit coupling (methods run: r²SCAN, r²SCAN+SOC) used 58 vCPU-minutes.", "A calculation may also rest on runs that weren't added for it."]}}